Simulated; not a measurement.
{"material": "amorphous Ge₄₀S₃₂Se₂₈", "nominal_atomic_percent": {"Ge": 40.0, "S": 32.0, "Se": 28.0}, "how_its_cells_were_made": "A learned potential (a NEP) cooled 6 melts of about 100 atoms (starting temperature 1200 K) at 0.7 K/ps, under 0.3 GPa, and another, PET-MAD, annealed them. VASP, in r²SCAN+rVV10 without spin, then relaxed each glass's atoms and volume at 0 K. The melts were cooled under a load, which was chosen to bring six trial glasses near their measured densities. So fast a quench leaves more disorder than a real glass has, and the composition may really crystallise or unmix.", "cell": "Number 4 of 6. One cell's values scatter about the glass's.", "atoms_in_the_cell": {"Ge": 40, "S": 32, "Se": 28}, "structure": {"method": "A learned potential's quench, last relaxed in r²SCAN+rVV10 by our DFT code.", "cubic_cell_side_angstrom": 13.765, "positions_angstrom": {"Ge": [[12.77, 13.06, 9.74], [1.31, 11.47, 11.53], [10.01, 2.25, 10.45], [3.01, 8.23, 4.67], [1.74, 11.83, 4.19], [2.98, 0.9, 11.54], [11.06, 2.05, 3.69], [11.67, 5.59, 11.91], [6.96, 1.44, 11.11], [7.57, 10.39, 8.58], [4.09, 0.08, 2.66], [9.56, 13.07, 7.81], [5.5, 7.57, 9.67], [4.09, 13.71, 6.17], [12.8, 4.09, 1.42], [1.63, 5.64, 12.12], [9.32, 3.24, 13.49], [2.29, 5.64, 7.03], [7.69, 4.56, 2.8], [8.58, 12.18, 11.54], [12.47, 6.92, 3.6], [9.13, 7.83, 6.89], [5.53, 10.67, 2.12], [1.95, 8.63, 9.77], [1.73, 5.74, 3.01], [3.74, 1.97, 8.35], [10.24, 4.77, 5.44], [11.92, 12.88, 5.37], [12.3, 5.84, 8.56], [7.33, 9.51, 12.66], [13.1, 11.02, 2.32], [11.4, 13.07, 1.51], [6.96, 7.69, 1.71], [11.94, 2.04, 7.54], [4.79, 5.08, 10.47], [6.19, 6.16, 5.53], [2.79, 3.02, 0.75], [0.77, 7.98, 11.81], [9.75, 10.5, 1.12], [6.93, 8.09, 4.16]], "S": [[11.25, 11.77, 7.15], [3.21, 5.07, 13.65], [11.13, 6.79, 6.5], [1.02, 10.7, 9.48], [1.25, 9.8, 13.07], [12.06, 4.26, 3.78], [13.34, 11.26, 4.72], [10.04, 13.16, 10.02], [3.92, 8.82, 10.8], [5.94, 9.14, 7.87], [4.25, 6.92, 6.41], [12.47, 1.32, 2.05], [1.94, 0.14, 3.39], [3.33, 12.46, 11.64], [12.75, 4.03, 7.12], [12.36, 1.73, 9.72], [1.59, 10.27, 2.61], [2.48, 5.28, 10.1], [4.14, 12.16, 1.22], [13.43, 12.94, 11.96], [6.67, 5.55, 1.08], [10.88, 1.97, 12.62], [6.82, 11.43, 10.4], [7.64, 3.55, 12.11], [8.66, 9.14, 5.14], [1.96, 1.57, 9.65], [7.75, 12.08, 7.06], [4.76, 2.14, 11.84], [0.81, 6.33, 4.96], [3.64, 6.77, 2.91], [2.92, 1.84, 6.25], [8.77, 8.35, 0.56]], "Se": [[13.31, 0.95, 5.93], [5.04, 3.92, 8.29], [7.75, 5.95, 7.34], [1.38, 7.93, 7.61], [1.48, 1.46, 13.34], [7.68, 11.45, 2.35], [11.7, 9.12, 2.17], [10.37, 4.97, 10.0], [10.23, 12.87, 3.74], [13.54, 4.13, 12.13], [0.07, 6.58, 1.5], [8.65, 2.5, 1.96], [5.17, 9.78, 4.39], [10.0, 10.47, 12.2], [9.61, 9.17, 8.8], [4.8, 2.11, 1.66], [5.13, 8.81, 0.67], [7.64, 13.7, 13.02], [5.19, 0.08, 8.24], [10.4, 5.36, 0.16], [1.49, 3.38, 2.76], [7.29, 7.52, 11.29], [9.62, 1.56, 7.02], [6.15, 3.99, 4.53], [12.14, 7.9, 11.76], [9.22, 6.16, 3.57], [5.67, 13.56, 4.4], [2.81, 11.67, 6.26]]}}, "density": {"method": "The volume that VASP's r²SCAN+rVV10 gave after the learned potential's quench.", "known_error": "It was about 4% under the measured density in 32 chalcogenide glasses and films.", "g_per_cm3": 3.91}, "thermal_conductivity": {"method": "Calculated by the harmonic theory of Allen and Feldman, in r²SCAN+rVV10 without spin, by our plane-wave PAW DFT code. That relaxed the cell's atoms again at its volume, to 0.003 eV/Å, and found its force constants by perturbation theory, at 300 eV and Γ. They were interpolated to 4×4×4 wavevectors, with the long-ranged forces of the Born charges. A mode's diffusivity sums its couplings to the others by the heat flux, and we gave that sum's delta function a Gaussian's standard deviation of 0.49 meV, which is four spacings of the lower half of the modes. The modes have Bose–Einstein statistics, and the structure is frozen at every temperature. Anharmonicity, the long free paths of sound waves, any electrons' heat and a film's interfaces are left out.", "known_error": "It usually reads low, and it failed its check on changes. For about 35 chalcogenide glasses and films at room temperature, it gave a median of about 0.75 of the measured value, and 0.6 to 1.15 for eight in ten. Most bulk selenides read about 0.7, as did Ge₂Sb₂Te₅, the best-measured film, while one laboratory's films and two Te-rich glasses mostly read high. It followed the changes among bulk Ge–Ga–Se glasses, but among like tellurides it did worse than assuming none. Other temperatures are unchecked, and many such glasses soften or crystallise below 600 K.", "at_300_k_w_per_m_k": 0.228, "along_x_y_and_z_at_300_k_w_per_m_k": [0.202, 0.256, 0.225], "by_temperature_w_per_m_k": {"100 K": 0.19, "150 K": 0.21, "200 K": 0.219, "250 K": 0.225, "300 K": 0.228, "400 K": 0.231, "500 K": 0.233, "600 K": 0.233}}, "dielectric_response": {"method": "Perturbation theory in r²SCAN+rVV10 by our DFT code, on one shifted k-point, with the ions' part from the harmonic modes at Γ. One soft mode can dominate that part in a cell.", "known_error": "These weren't checked against measurements, and defect levels in a quenched cell's gap can inflate them. In 99 chalcogenide cells the electronic constant was a median 6% above that of a method in VASP, and the static one 9%. In this cell, the program warned that the k-points may be too few for this response.", "electronic_dielectric_constant": 7.87, "static_dielectric_constant": 18.9, "mean_born_charges_e": {"Ge": 2.59, "S": -1.93, "Se": -1.49}}, "run_times": ["r²SCAN+rVV10 relaxation, perturbation theory with a field and Allen–Feldman sums in our DFT code (100 atoms): 741 s on 16 vCPUs (AMD EPYC)."]}